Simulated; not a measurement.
{"formula": "PtBi", "space_group": "P6_3/mmc", "property": "Bader charges", "method": {"name": "r²SCAN, with Bader's analysis of the density", "program": "our DFT code", "known_error": "In our tests on over 100 crystals, our DFT code's and VASP's mean charges of an element differed by 0.01 e in the median, and by about 0.3 e at most, in perchlorates, where our DFT code's match a calculation with all the electrons."}, "notes": ["A Bader charge is not an oxidation state: in a salt it's usually smaller, and in an alloy it also counts how the atoms share the space.", "Our own script averages the atoms' charges, and gives any maximum of the density on a bond between two like atoms of a non-metal or metalloid to those atoms.", "Electrons between the atoms, as in an electride, count as an atom's unless the density has a maximum there.", "The values leave out spin–orbit coupling."], "caution": "The crystal's structure or ground state is in some doubt; see the notes after the results.", "values": {"mean_charges_e": {"Pt": -0.7, "Bi": 0.7}, "mean_basin_volumes_Å3": {"Pt": 22.5, "Bi": 23.6}}, "structure": {"cell": {"a": 4.38, "c": 5.539}, "sites": [["Pt", "2a", 0, 0, 0], ["Bi", "2c", "1/3", "2/3", 0.25]], "relaxed_in": "r²SCAN", "starting_structure": "a measured one from the Crystallography Open Database"}, "ground_state": {"method": "r²SCAN", "program": "our DFT code", "energy_above_hull_meV_per_atom": 0, "magnetic_order": "none"}, "notes_on_the_results": {"notes": ["The remaining notes are on the crystal's structure and ground state.", "Learned potentials relaxed some other structures of this formula and put them higher, and DFT didn't calculate them, so one may still be lower."]}, "run_times": {"this_property": ["Our DFT code, r²SCAN single point with Bader charges (4 atoms, 2,700 k-points): 8 s on 4 vCPUs (AMD EPYC)."]}}